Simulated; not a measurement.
{"formula": "Co8MnS8", "space_group": "Fm-3m", "property": "magnetic ground state among collinear orders", "method": {"name": "r²SCAN", "program": "dft", "known_error": "On metals of V to Ni other than oxides and halides in our tests, it told rightly whether a magnet has a net moment or is an antiferromagnet in 82 of 96, made strong magnets' net moments 14% too large on average, and gave moments to 13 of 22 that have no magnetic order. Its competing phases and elements may have used any of our builds. Put on one zero, their energies agreed within 0.13 meV per atom in nine of ten, but about one magnetic run in fifty ended in another state."}, "notes": ["The moments are spins alone, and a site's is that within a sphere whose radius is about 0.4 of its atom's shortest bond.", "A label such as S2 counts that element's sites, in the structure's order.", "Moments that are too large can reverse the polarisation's sign, as they do in iron.", "In our tests r²SCAN made most magnetic metals' net moments too large, a few by over half. A weak moment can be several times too large, and even a large one may not be real.", "r²SCAN puts the magnetic metals Cr, Fe and Co too low in energy beside many of their compounds, so this crystal's energy above the hull may be too high."], "caution": "Some of these results are doubtful; see the notes after them.", "values": {"magnetic_order": "ferrimagnetic", "kind_of_order_is_decided_in_this_method": true, "net_moment_μB_per_formula_unit": 2.0, "magnetisation_T": 0.093, "site_moments_μB": {"Co": [0.76, -1.17], "Mn": 3.72, "S2": -0.03}, "spin_polarisation_at_fermi_level_percent": -17, "list_of_orders": [{"order": "parallel spins on Mn with Co opposed (0.5 to 0.9 μB on Co)", "energy_meV_per_magnetic_atom": -11.3}, {"order": "parallel spins (0.2 μB on Co)", "energy_meV_per_magnetic_atom": 0}, {"order": "spins opposed in 2/3 of the Mn–Mn pairs at 7.02 Å (0.7 μB on Co)", "energy_meV_per_magnetic_atom": 1.6}, {"order": "spins opposed in 2/3 of the Mn–Mn pairs at 7.02 Å (0.2 μB on Co)", "energy_meV_per_magnetic_atom": 6.3}]}, "structure": {"cell": {"a": 10.014}, "sites": [["Co", "32f", 0.3738, 0.3738, 0.3738], ["Mn", "4a", 0, 0, 0], ["S", "8c", 0.25, 0.25, 0.25], ["S", "24e", 0.2473, 0, 0]], "relaxed_in": "r²SCAN", "starting_structure": "a guess, made by putting other elements into another crystal's structure, and relaxing or resizing it with learned potentials"}, "ground_state": {"method": "r²SCAN", "program": "dft", "energy_above_hull_meV_per_atom": 115}, "notes_on_the_results": {"notes": ["By their coarse meshes of k-points, the list's energies can be several meV off.", "The polarisation is averaged over about 0.1 eV, and is negative since it favours the minority spin.", "Spins are opposed in 1/3 of the Co–Co pairs at 2.53 Å and in 2/3 at 3.51 Å.", "This is the lowest state found from 23 collinear starts. The list's distances and energies, per Co or Mn atom, are from rougher runs with fewer k-points, on the structure relaxed from parallel spins. With the two compared states relaxed and with the full k-points, the best other state whose large spins aren't parallel lies 13.7 meV per Co or Mn atom higher.", "In its magnetic order, a distortion shifts atoms by up to 0.02 Å, which is averaged out in the structure that is given. Before that averaging, Mn has 6 S (1 at 2.44, 4 at 2.48 and 1 at 2.50 Å)."]}}